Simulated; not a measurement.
{"material": "amorphous SiO₂/largely crystalline HfO₂ with an oxide layer of 50% Al and 50% Ba", "family": "dipole layers between amorphous silica and largely crystalline hafnia", "design": {"dopant": "Ba", "codopant": "Al", "share": 50}, "added_cations_1e14_per_cm2": {"Al": 3.63, "Ba": 3.63}, "method": "Learned potentials made this structure. NEP89 quenched the two films, and PET-MAD relaxed them, and then, with every mass set to 25 u, melted the middle of the stack at 5000 K, held it at 3200 K for 4.5 ps, cooled it to 1400 K in 9 ps and then to 100 K, and relaxed it. r²SCAN at 500 eV (PAW, Γ point, dipole correction) then relaxed it for up to 12 steps, towards 0.12 eV/Å. Atoms tagged 0 stayed where the potentials put them, and those tagged 2 moved as one body. The undoped stacks' and crystalline oxides' values were calculated beforehand in the DFT code, with the same PAW files. A threshold shift is the vacuum step of a blank, which is the same stack with a layer of HfO₂, less this stack's.", "check_against_measurements": "This method missed its check: for six elements, differences between mean shifts were 0.32 V off, where 0.25 was allowed and predicting no change gives 0.44. That supports a large change's direction, and not its size. The other quantities are unchecked. Measured with Al alone, in other stacks: +40 mV for each 10¹⁴/cm² (Suarez-Segovia et al., IEEE Electron Device Letters), and +0.12 V for 0.56 nm of its oxide (Zheng et al., IEEE Transactions on Electron Devices, 2022). No measured shift was compared for Ba.", "limits": "There is no silicon channel, gate metal or fixed charge, and the layer was put at the interface by hand. The potentials have no explicit long-range electrostatics. PET-MAD's energies favour large dipoles more than r²SCAN's do, so it probably exaggerates differences between layers. The slab's free faces can set its gap. The melt's height is fixed by an assumed volume for each oxide, which the added thickness mostly repeats.", "note": "This is one small glass. Its step scatters from glass to glass by 0.6 to 1.2 V, depending on the layer, so only the mean of many is a prediction. A state's shares are as the DFT code divides it among the atoms, and another division would give other shares.", "zero_of_the_shifts": "The blank only adds HfO₂ to HfO₂, which should shift nothing, yet its vacuum step lies 0.26 ± 0.05 V from that of the stack with no layer, for an unknown cause. So the zero of these shifts is unsure by about that much, and those from the blank were mostly more negative than the measured ones.", "threshold_shift_of_all_cells_V": {"mean": -0.695, "standard_error": 0.081, "cells": 128, "mean_from_the_stack_with_no_layer": -0.43}, "r2SCAN": {"vacuum_step_hafnia_less_silica_eV": 0.373, "slab_gap_eV": 3.824, "highest_filled_state_shares": {"O": 0.96, "Si": 0.0, "Hf": 0.04, "Al": 0.0, "Ba": 0.0}, "lowest_empty_state_shares": {"O": 0.69, "Si": 0.28, "Hf": 0.0, "Al": 0.0, "Ba": 0.02}, "threshold_shift_V": -1.169, "largest_force_left_eV_per_angstrom": 0.089, "dopants": {"Al": {"effective_coordination_number": 3.95, "oxygen_bond_angstrom": 1.778, "share_of_its_oxygens_on_Si": 0.2, "share_of_its_oxygens_on_Hf": 0.8}, "Ba": {"effective_coordination_number": 5.23, "oxygen_bond_angstrom": 2.699, "share_of_its_oxygens_on_Si": 0.45, "share_of_its_oxygens_on_Hf": 0.65}}, "Si_O_Si_bridges": 45, "oxygens_on_one_Si": 7, "O_O_bonds": 0}, "structure_from_the_learned_potentials": {"cell_angstrom": [10.5, 10.5, 29.0], "elements": "O Si O O Si O O O Si O O O Si Si O O Si O O Si Si Si O O O O O O O Si Si O O Si O Si Si O Si O O O O O O O Si O O Si O Si O Si O Si O O O Si O O O Si O O Si Si O O O O O O Hf O O Hf O Hf O Hf O O Hf O O O O O O Hf O O Hf Hf O O Hf O Hf O O O O O O Hf Hf Hf O Hf O Hf Hf O Hf O O O O Hf O O O Hf Hf O O Hf O O O Hf O O Hf O O O Hf O O O O O Al O Al O O Ba O Al Ba Al O O O Ba Ba O", "tags": "111010011110011110000000011011011100110100001000111110100110100100001011222122221211212122112121111122112111112221121122112212211222121112221221111111111111111111", "positions_angstrom": [[9.284, 6.592, 11.238], [9.419, 8.117, 11.832], [5.898, 6.052, 9.212], [5.727, 4.44, 7.321], [5.828, 8.497, 10.98], [9.86, 3.636, 5.922], [4.069, 10.345, 7.66], [7.169, 7.978, 10.23], [3.544, 2.687, 12.972], [6.907, 3.883, 9.73], [6.518, 8.388, 14.838], [3.89, 1.062, 5.318], [5.192, 7.603, 6.106], [5.805, 1.196, 11.007], [0.668, 5.087, 10.084], [3.184, 5.839, 9.236], [1.577, 6.198, 9.314], [2.062, 2.992, 5.67], [9.553, 6.292, 6.08], [6.739, 4.906, 8.479], [4.602, 10.347, 6.115], [10.162, 10.208, 6.548], [0.714, 2.523, 7.858], [4.682, 3.587, 5.234], [3.867, 2.398, 7.576], [8.298, 8.429, 12.932], [2.323, 1.624, 12.284], [0.279, 1.008, 5.75], [8.92, 2.256, 9.197], [8.404, 8.588, 9.361], [3.622, 2.554, 5.957], [1.484, 7.58, 10.167], [5.003, 3.322, 13.811], [7.037, 7.59, 13.56], [6.201, 0.14, 6.283], [4.479, 6.776, 8.949], [1.766, 8.114, 11.687], [0.632, 1.218, 10.263], [4.22, 1.172, 8.602], [3.11, 0.982, 9.751], [7.399, 4.626, 5.346], [4.439, 8.884, 5.408], [8.222, 4.952, 7.793], [5.248, 6.187, 5.311], [5.61, 1.377, 9.385], [1.017, 6.368, 7.787], [5.783, 4.693, 5.729], [9.318, 7.638, 8.415], [0.362, 8.331, 12.509], [10.086, 5.173, 11.323], [5.807, 10.088, 11.277], [2.059, 0.756, 10.95], [5.601, 9.353, 17.573], [8.778, 4.847, 6.246], [7.364, 6.052, 13.772], [7.301, 9.563, 6.785], [8.658, 9.953, 6.007], [0.316, 5.101, 12.731], [2.552, 6.993, 12.564], [10.303, 7.266, 7.171], [7.28, 1.884, 11.297], [10.142, 0.188, 8.102], [4.367, 7.405, 7.476], [8.082, 2.945, 10.37], [7.586, 9.566, 8.388], [0.325, 8.695, 6.517], [10.347, 1.604, 8.869], [0.586, 2.57, 6.242], [9.002, 3.949, 11.238], [6.732, 8.081, 6.383], [9.342, 9.149, 10.556], [4.559, 7.964, 10.091], [8.813, 9.538, 21.752], [5.314, 6.815, 21.951], [1.814, 8.289, 23.337], [4.318, 8.181, 19.572], [3.556, 1.893, 23.761], [0.06, 0.453, 22.231], [5.307, 4.286, 21.754], [0.06, 5.702, 22.238], [2.934, 2.334, 14.538], [5.316, 8.288, 23.341], [1.787, 7.065, 18.607], [1.939, 1.526, 17.268], [7.062, 0.451, 22.238], [4.983, 0.587, 15.207], [7.06, 1.891, 23.766], [5.862, 6.247, 17.623], [0.064, 9.584, 23.704], [1.812, 6.814, 21.949], [2.968, 2.984, 19.477], [9.118, 3.467, 19.68], [1.81, 1.565, 21.945], [9.518, 7.022, 17.296], [8.808, 3.038, 23.342], [2.357, 8.495, 19.882], [3.436, 0.21, 20.127], [8.39, 4.706, 18.275], [6.412, 10.0, 15.972], [7.164, 6.001, 20.189], [1.808, 3.037, 23.338], [7.067, 9.584, 23.714], [1.562, 4.612, 17.515], [10.277, 2.562, 16.074], [3.563, 7.145, 23.761], [5.622, 4.141, 18.977], [5.114, 1.382, 18.26], [5.178, 2.58, 15.593], [1.797, 1.273, 19.206], [5.323, 6.332, 19.518], [0.06, 1.89, 23.762], [3.562, 5.702, 22.236], [8.813, 6.815, 21.95], [1.77, 3.186, 16.128], [1.732, 4.741, 19.455], [8.81, 1.568, 21.949], [0.454, 8.446, 17.479], [7.694, 8.46, 19.134], [3.566, 9.587, 23.712], [0.065, 7.142, 23.765], [3.493, 5.655, 20.11], [8.898, 10.058, 19.485], [5.319, 9.535, 21.756], [5.312, 1.564, 21.952], [0.489, 3.016, 19.52], [8.815, 8.288, 23.339], [7.061, 5.7, 22.239], [10.35, 5.469, 20.081], [10.224, 8.346, 19.593], [3.561, 0.451, 22.235], [7.051, 4.333, 23.715], [1.818, 9.536, 21.751], [1.848, 9.705, 18.473], [5.308, 3.039, 23.34], [7.073, 0.327, 20.14], [0.127, 0.473, 20.173], [5.329, 10.191, 19.329], [8.802, 4.287, 21.757], [7.065, 7.141, 23.766], [1.808, 4.286, 21.755], [8.852, 6.855, 19.184], [0.053, 4.333, 23.712], [3.557, 4.336, 23.712], [1.554, 8.316, 15.891], [2.261, 9.683, 11.523], [3.904, 3.458, 16.843], [2.004, 5.328, 13.171], [8.733, 1.832, 18.608], [6.679, 4.645, 17.668], [3.096, 4.169, 12.399], [4.707, 1.988, 11.854], [9.262, 5.091, 15.443], [5.819, 7.688, 12.396], [4.435, 2.95, 18.541], [5.712, 4.956, 12.08], [9.215, 1.361, 16.923], [9.733, 10.17, 17.504], [6.698, 3.719, 16.203], [7.78, 0.878, 16.029], [3.304, 6.476, 16.435], [2.411, 10.298, 14.67], [1.894, 4.943, 14.875]]}, "structure_after_r2SCAN": {"cell_angstrom": [10.5, 10.5, 29.0], "elements": "O Si O O Si O O O Si O O O Si Si O O Si O O Si Si Si O O O O O O O Si Si O O Si O Si Si O Si O O O O O O O Si O O Si O Si O Si O Si O O O Si O O O Si O O Si Si O O O O O O Hf O O Hf O Hf O Hf O O Hf O O O O O O Hf O O Hf Hf O O Hf O Hf O O O O O O Hf Hf Hf O Hf O Hf Hf O Hf O O O O Hf O O O Hf Hf O O Hf O O O Hf O O Hf O O O Hf O O O O O Al O Al O O Ba O Al Ba Al O O O Ba Ba O", "tags": "111010011110011110000000011011011100110100001000111110100110100100001011222122221211212122112121111122112111112221121122112212211222121112221221111111111111111111", "positions_angstrom": [[9.276, 6.6, 11.258], [9.438, 8.143, 11.814], [5.909, 6.067, 9.19], [5.727, 4.44, 7.321], [5.824, 8.513, 10.98], [9.86, 3.636, 5.922], [4.069, 10.345, 7.66], [7.172, 7.993, 10.234], [3.617, 2.8, 13.01], [6.92, 3.887, 9.726], [6.56, 8.63, 14.789], [3.89, 1.062, 5.318], [5.192, 7.603, 6.106], [5.829, 1.224, 11.005], [0.656, 5.113, 10.041], [3.179, 5.848, 9.222], [1.584, 6.224, 9.308], [2.062, 2.992, 5.67], [9.553, 6.292, 6.08], [6.739, 4.906, 8.479], [4.602, 10.347, 6.115], [10.162, 10.208, 6.548], [0.714, 2.523, 7.858], [4.682, 3.587, 5.234], [3.867, 2.398, 7.576], [8.322, 8.55, 12.885], [2.422, 1.718, 12.208], [0.279, 1.008, 5.75], [8.925, 2.281, 9.156], [8.404, 8.588, 9.36], [3.622, 2.554, 5.957], [1.48, 7.627, 10.118], [5.036, 3.266, 13.943], [7.064, 7.745, 13.567], [6.201, 0.14, 6.283], [4.479, 6.776, 8.949], [1.783, 8.181, 11.632], [0.62, 1.262, 10.269], [4.22, 1.172, 8.602], [3.087, 1.005, 9.707], [7.399, 4.626, 5.346], [4.439, 8.884, 5.408], [8.222, 4.952, 7.793], [5.248, 6.187, 5.311], [5.612, 1.383, 9.375], [1.017, 6.368, 7.787], [5.783, 4.693, 5.729], [9.318, 7.638, 8.415], [0.385, 8.332, 12.472], [10.115, 5.194, 11.311], [5.793, 10.11, 11.266], [2.068, 0.827, 10.935], [5.574, 9.774, 17.482], [8.778, 4.847, 6.246], [7.441, 6.233, 13.844], [7.301, 9.563, 6.785], [8.658, 9.953, 6.007], [0.429, 5.132, 12.663], [2.626, 7.09, 12.468], [10.303, 7.266, 7.171], [7.336, 1.863, 11.26], [10.142, 0.188, 8.102], [4.367, 7.405, 7.476], [8.109, 2.958, 10.354], [7.586, 9.566, 8.388], [0.325, 8.695, 6.517], [10.347, 1.604, 8.869], [0.586, 2.57, 6.242], [9.024, 3.968, 11.224], [6.732, 8.081, 6.383], [9.364, 9.157, 10.524], [4.567, 7.98, 10.074], [8.879, 10.077, 21.611], [5.38, 7.354, 21.81], [1.881, 8.828, 23.196], [4.359, 8.697, 19.491], [3.622, 2.433, 23.62], [0.126, 0.992, 22.09], [5.373, 4.825, 21.614], [0.127, 6.241, 22.097], [2.736, 2.517, 14.419], [5.382, 8.828, 23.201], [1.798, 7.492, 18.446], [2.021, 1.894, 17.237], [7.128, 0.99, 22.097], [5.145, 0.763, 15.135], [7.126, 2.43, 23.625], [5.951, 6.763, 17.491], [0.13, 10.124, 23.563], [1.878, 7.354, 21.808], [3.049, 3.486, 19.338], [9.19, 3.976, 19.59], [1.876, 2.104, 21.804], [9.578, 7.559, 17.17], [8.874, 3.577, 23.201], [2.377, 8.81, 19.797], [3.584, 0.85, 19.986], [8.47, 5.23, 18.178], [6.553, 10.243, 15.943], [7.216, 6.517, 20.052], [1.874, 3.576, 23.197], [7.133, 10.124, 23.573], [1.676, 4.998, 17.376], [10.313, 2.981, 16.016], [3.629, 7.684, 23.62], [5.646, 4.66, 18.81], [5.284, 1.898, 17.995], [5.589, 2.728, 15.799], [1.861, 1.744, 19.162], [5.385, 6.846, 19.378], [0.126, 2.429, 23.621], [3.628, 6.241, 22.095], [8.879, 7.355, 21.809], [1.872, 3.466, 16.032], [1.793, 5.212, 19.313], [8.877, 2.107, 21.808], [0.509, 8.975, 17.37], [7.735, 8.971, 18.971], [3.632, 10.126, 23.572], [0.131, 7.682, 23.624], [3.525, 6.219, 19.965], [8.929, 10.557, 19.377], [5.385, 10.075, 21.615], [5.378, 2.103, 21.811], [0.55, 3.509, 19.434], [8.881, 8.828, 23.198], [7.127, 6.24, 22.098], [10.413, 5.976, 19.942], [10.266, 8.833, 19.476], [3.627, 0.99, 22.094], [7.117, 4.872, 23.575], [1.884, 10.075, 21.61], [1.889, 10.13, 18.488], [5.374, 3.578, 23.2], [7.11, 0.838, 19.999], [0.153, 0.984, 20.044], [5.369, 10.677, 19.221], [8.868, 4.827, 21.617], [7.131, 7.68, 23.626], [1.874, 4.825, 21.614], [8.907, 7.357, 19.052], [0.119, 4.872, 23.571], [3.623, 4.875, 23.572], [1.612, 8.73, 15.801], [2.242, 9.754, 11.481], [4.056, 3.77, 16.646], [2.119, 5.435, 13.08], [8.762, 2.351, 18.52], [6.766, 5.168, 17.551], [3.272, 4.29, 12.375], [4.796, 2.076, 11.86], [9.487, 5.494, 15.479], [5.833, 7.737, 12.409], [4.495, 3.423, 18.387], [5.946, 4.893, 12.274], [9.18, 1.868, 16.84], [9.697, 10.658, 17.344], [6.902, 4.193, 16.127], [7.614, 1.453, 16.038], [3.329, 6.798, 16.311], [2.719, 10.487, 14.506], [2.005, 5.232, 14.79]]}, "run_times": ["melt and quench of 2 cells with the learned potential PET-MAD, 64 runs (162 atoms): 2,515 to 5,271 s each on 4 vCPUs (AMD EPYC, Intel Xeon).", "r²SCAN relaxation, 128 runs (162 atoms): 84 to 915 s each on 16 vCPUs (AMD EPYC, Intel Xeon).", "HSE06 single point, 4 runs (162 atoms): 379 to 1,149 s each on 16 vCPUs (AMD EPYC, Intel Xeon)."]}